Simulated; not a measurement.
{"formula": "AuSe", "space_group": "C2/c", "property": "orbital make-up of the electronic states", "method": {"name": "r²SCAN, with Löwdin's projections of the states", "program": "our DFT code", "known_error": "In our tests on 61 crystals, our DFT code and VASP agreed within 0.05 eV on a centre and 1 point on a share nine times in ten, but another choice of orbitals often changes a share by 10 to 60% of itself, and typically moves a centre by 0.1 eV, or by 0.3 for an early metal's d and 0.7 for a metal's p."}, "notes": ["Our DFT code projects the states on free atoms' orbitals, made orthogonal by Löwdin's method, and our own script averages over energy, so counts and shares are approximate.", "A shell's centre is the mean energy of the middle 80% of its filled states, over all its element's atoms, and its marks are the means around their 10% and 90% points. Its count includes its share of the bonds, so a formally empty shell has one too.", "Energies are from the Fermi level, and states are counted down to −12 eV, or −17 for Se 4p. A shell may have gaps between its marks, so its centre is a mean and needn't be a level. Weight in a distant band can pull a mark far out, and the centre too.", "Densities of states are of both spins, and are converged to about 5%, except beside narrow peaks and in dips. Those at the Fermi level are averaged over about 0.1 eV, so beside a steep edge they take in its tail.", "The rest of the states lies in shells that aren't named, such as most elements' outer s, or in no orbital, as between the atoms. Most metals' empty p shells aren't projected on, so their neighbours' counts and shares take in part of that weight.", "These states are calculated without spin–orbit coupling, which would split Au 5d and Se 4p."], "caution": "The crystal's structure or ground state is in some doubt; see the notes after the results.", "structure": {"cell": {"a": 6.171, "b": 4.764, "c": 6.597, "beta": 109.6}, "sites": [["Au", "4c", 0.25, 0.25, 0], ["Se", "4e", 0, 0.1017, 0.25]], "relaxed_in": "r²SCAN", "starting_structure": "a calculated one from the Alexandria database"}, "values": {"filled_shells": {"Au 5d": {"electrons_per_atom": 9.5, "centre_eV": -4.31, "lower_mark_eV": -6.1, "upper_mark_eV": -2.7}, "Se 4p": {"electrons_per_atom": 4.5, "centre_eV": -3.94, "lower_mark_eV": -6.6, "upper_mark_eV": -1.3}}, "states_at_the_fermi_level_per_eV_per_atom": 0.26, "mean_states_per_eV_per_atom_in_ranges_from_the_fermi_level": {"−1.5 to 0 eV": 0.29, "−0.3 to 0 eV": 0.27, "0 to 0.3 eV": 0.25, "0 to 1.5 eV": 0.33}, "shares_at_the_fermi_level_percent": {"Se 4p": 62, "Au 5d": 27, "the rest": 11}, "states_at_the_fermi_level_per_eV_per_atom_of_its_element": {"Au 5d": 0.14, "Se 4p": 0.32}}, "ground_state": {"method": "r²SCAN", "program": "our DFT code", "energy_above_hull_meV_per_atom": 33, "magnetic_order": "none"}, "notes_on_the_results": {"notes": ["Within 1.5 eV of the Fermi level the density of states, per eV and atom and averaged over about 0.1 eV, is highest (0.54) at +1.00 eV. It stays above half of that from +0.38 to +1.28 eV. Within 1.5 eV of the Fermi level it is lowest (0.025) at the upper end of that range.", "The remaining notes are on the crystal's structure and ground state.", "The crystal lies 33 meV per atom above another structure of this formula, a measured one (COD 1510294) in space group C2/m."]}, "run_times": {"this_property": ["Our DFT code, r²SCAN single point with density of states (4 atoms, 600 k-points, 3,564-point k-mesh for the density of states): 26 s on 16 vCPUs (Intel Xeon)."]}}